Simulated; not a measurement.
{"formula": "Ga2SbP", "space_group": "I-42d", "property": "second-order optical susceptibility", "method": {"name": "r²SCAN perturbation theory to third order, for the electrons at low frequency with the ions held", "program": "The DFT code, with our own scripts for the figures over directions", "known_error": "In our tests on CdTe, ZnGeP₂, GaAs and ZnO, whose gaps in r²SCAN are under 1.5 eV, the largest entries were 1.2, 1.2, 1.35 and 3.2 times those measured with infrared light (ZnO's by Zu et al., arXiv:2304.14532), and a smaller entry was far rougher."}, "notes": ["The response has local fields but no excitons, and keeps r²SCAN's own gap, which is about 1.2 eV on its k-mesh, though a mesh can miss the band edges.", "d is half of χ⁽²⁾, in Voigt's notation with x, y and z along a, b and c. Symmetry, and Kleinman's at low frequency, gives the entries that aren't listed, and all change sign in the inverted crystal.", "A powder's d is Kurtz and Perry's root mean square over orientations, which ignores phase matching. The largest d is a size, without its sign.", "A direction in square brackets is a lattice vector's.", "The values leave out spin–orbit coupling.", "The remaining notes are on the crystal's structure and ground state.", "The gap in r²SCAN is typically 20 to 30% too narrow, by our tests.", "With spin–orbit coupling a gap in r²SCAN is usually too narrow, so it needn't be nearer the real one than the gap without."], "values": {"powder_d_pm_per_V": 89.0, "largest_d_with_pump_and_harmonic_polarised_alike_pm_per_V": 122, "light_polarised_for_that_d": "along [221]", "d_pm_per_V": {"d14": -105}, "refractive_indices_for_light_polarised": {"across c": 3.499, "along c": 3.494}, "miller_ratio_pm_per_V": 0.063}, "structure": {"cell": {"a": 5.795, "c": 11.494}, "sites": [["Ga", "8d", 0.2872, 0.25, 0.125], ["Sb", "4a", 0, 0, 0], ["P", "4b", 0, 0, 0.5]], "relaxed_in": "r²SCAN", "starting_structure": "a calculated one from the Alexandria database"}, "ground_state": {"method": "r²SCAN", "program": "dft", "energy_above_hull_meV_per_atom": 37, "magnetic_order": "none"}, "notes_on_the_results": {"notes": ["Miller's ratio is the powder's d over the cube of the mean linear susceptibility. The run bounds its own numerical error at 0.20 pm/V in an entry of d."]}, "run_times": {"this_property": ["r²SCAN DFPT Raman tensors and χ⁽²⁾ with their ground state (8 atoms, 4×4×4 k-mesh, 9×9×9 k-mesh for the density and further k-points of its own for the field's response): 15 min on 16 vCPUs (AMD EPYC)."]}}